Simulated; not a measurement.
{"material": "Ce(111) on VB(111) (CrB structure)", "family": "metal films on borides", "design": {"metal": "Ce(111)", "substrate": "VB(111)"}, "method": "The DFT code. r²SCAN+rVV10 with PAW at 450 eV, with spin where the film is Fe, Co, Ni or Cr. A film of four planes (six for Ga, Sb and Bi) is strained to share a cell with the ceramic's slab, usually of up to 140 atoms. PET-MAD picks the best of 16 placings, and DFT relaxes the ceramic's upper half and the film's two nearest planes, with the rest of the film rigid. Each material's crystal and surface energy were calculated once beforehand, and aren't among a design's timed runs.", "check_against_measurements": {"summary": "The work of adhesion was compared with published wetting, mostly read at second hand (Samsonov 1973, Passerone 2006 and 2007, and others). Nearly all is of liquid drops, whose works were divided by 0.78, the median ratio of the liquids' measured tensions to the calculated surface energies. On 18 pairs, changes were 1.21 J/m² off, against 1.36 for predicting none. All 18 were calculated to wet fully, though 13 were measured at over 90°, perhaps on oxidised faces. Each value is then twice the metal's surface energy, whatever the substrate. With one disputed pair, Cu on TiB₂, the method is no better than predicting no change. The height is unchecked. Those pairs are all on TiB₂, ZrB₂ and HfB₂, so the other borides are unchecked, as are films of Sb, Bi and compounds.", "properties": {"work of adhesion": {"bar": "missed, with an error in a change of 1.21 J/m² where at most 0.45 was allowed, and 55% of signs right where 80% were needed", "least_change_taken_as_resolved": "1.3 J/m²"}}}, "no_result": "A structure did not settle.", "run_times": ["search of a film's placings with PET-MAD (136 atoms): 112 s on 16 vCPUs (AMD EPYC).", "r²SCAN+rVV10 relaxation of a slab, 10 runs (36 to 136 atoms): 4,460 to 6,278 s each on 16 vCPUs (AMD EPYC, Intel Xeon).", "r²SCAN+rVV10 relaxation of a slab (100 atoms): 62 s on 16 vCPUs (Intel Xeon)."]}